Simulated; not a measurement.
{"formula": "BaSn2Te3", "space_group": "P-3m1", "property": "lattice thermal conductivity", "of": {"temperature_K": 300}, "method": {"name": "the phonons' Boltzmann equation with three-phonon, four-phonon and isotope scattering, and wave-like tunnelling between branches, on forces from r²SCAN+rVV10", "program": "The DFT code, phono3py 4.13 and FourPhonon 1.3, with our own scripts for the force constants", "known_error": "In our tests near 300 K, some in PBEsol, crystals that were too anharmonic for this method or had imaginary modes came out at 0.3 to 4 times the measured value."}, "notes": ["The crystal is taken as perfectly ordered, and any mixing of its elements on one kind of site, as in a solid solution, would usually lower the conductivity, and greatly if their masses differ widely.", "An element's sites are numbered in the order in which the structure lists them.", "Wavevectors q are in the reciprocal axes of the conventional cell.", "The values leave out spin–orbit coupling.", "The remaining notes are on the crystal's structure and ground state.", "Without spin–orbit coupling, a narrow gap in r²SCAN+rVV10 of a compound of Sb, Te, Hg or Tl can be too wide as well as too narrow.", "With spin–orbit coupling a gap in r²SCAN+rVV10 is usually too narrow, so it needn't be nearer the real one than the gap without."], "caution": "Some of these results are doubtful; see the notes after them.", "values": {"conductivity_W_per_m_K": null}, "structure": {"cell": {"a": 4.63, "c": 11.501}, "sites": [["Ba", "1a", 0, 0, 0], ["Sn", "2d", "1/3", "2/3", 0.3456], ["Te", "1b", 0, 0, 0.5], ["Te", "2d", "1/3", "2/3", 0.8107]], "relaxed_in": "r²SCAN+rVV10", "starting_structure": "a calculated one from the Open Quantum Materials Database"}, "ground_state": {"method": "r²SCAN+rVV10", "program": "dft", "energy_above_hull_meV_per_atom": 62, "magnetic_order": "none"}, "notes_on_the_results": {"notes": ["The conductivity isn't settled, since at 300 K the calculated widths of its phonons are on average 11.0% of their frequencies, and we trust this perturbation theory only up to 8%. The fitted force constants give no imaginary phonon.", "The solution itself came to 0.75 W/(m K), as a mean over directions. That and the figures below may be far off, and count as no values. In our tests, crystals that were too anharmonic mostly came out at 0.4 to 0.9 times their measured conductivities, but CuI at 4 times. The force constants were fitted to the forces in 124 randomly displaced supercells, with Born charges found by perturbation theory with r²SCAN.", "By direction, the solution came to 0.77 W/(m K) in the plane of a and b, and 0.71 along c.", "The heat capacity is 1.15 MJ/(m³ K). In displacements as large as classical thermal motion's, the cubic forces are 25% of the harmonic ones. The strongest bonds set that figure, which says little of a loosely held atom. Over all the modes, most of which carry little heat, the phonons' widths are on average 11.0% of their frequencies. Four-phonon collisions make 25% of the scattering of those that carry the heat.", "Half of the heat is carried by phonons below 40 cm⁻¹, and nine tenths below 91, in a spectrum that reaches 143. Half is carried by free paths of over 2.7 nm, in modes that hold 3.5% of the heat capacity. Half is carried by phonons that are faster than 1.5 km/s, and half by those that live longer than 1.9 ps. These medians follow whichever modes still carry the heat, so more scattering can raise them.", "By frequency, in steps of 20 cm⁻¹ from zero, the shares of the heat are 26, 25, 13, 21, 8 and 6%, with 2% above 120. By branch, counted from the lowest at each wavevector, the first 6 carry 19, 19, 15, 3, 4 and 3%, and the other 12 together 38%.", "These are the 8 modes with the largest shares of the heat on this mesh of 2,023 wavevectors, each with its number of equivalent wavevectors, its frequency, speed and lifetime, and their joint share: branch 2 at q = (1/17, 0, 0), ×6, 11 cm⁻¹, 2.9 km/s, 21 ps, 4.3%; branch 3 at q = (1/17, 0, 0), ×6, 17 cm⁻¹, 3.9 km/s, 8.8 ps, 3.1%; branch 1 at q = (0, 1/17, 1/7), ×6, 12 cm⁻¹, 2.4 km/s, 18 ps, 2.1%; branch 3 at q = (0, 0, 1/7), ×2, 14 cm⁻¹, 3.3 km/s, 25 ps, 1.9%; branch 1 at q = (1/17, 0, 1/7), ×6, 10 cm⁻¹, 1.6 km/s, 35 ps, 1.7%; branch 3 at q = (0, 1/17, 1/7), ×6, 22 cm⁻¹, 3.4 km/s, 7.2 ps, 1.6%; branch 2 at q = (1/17, 1/17, 1/7), ×12, 19 cm⁻¹, 2.7 km/s, 6.4 ps, 1.6%; branch 1 at q = (1/17, 0, 0), ×6, 10 cm⁻¹, 2.1 km/s, 13 ps, 1.4%. The modes nearest Γ also stand for the longer waves that the mesh misses, so their shares, and those of the lowest frequencies, depend on the mesh. The four-phonon rates are sampled at random, so the lifetime and share of a mode that is scattered mostly that way can be far off.", "It would be 24% higher without four-phonon scattering, the same with one isotope of each element, and 1% lower by relaxation times, which treat every collision as resisting the flow. Tunnelling between modes gives 39% of it, or 0.29 W/(m K), which is left out of the shares of the heat above. Our own correction for the longest sound waves, which phono3py's mesh samples poorly, gives 5% of the conductivity. In grains of 100 nm, whose walls scatter every phonon, it is 0.70 W/(m K), or 93% as much. That includes 0.29 W/(m K) of tunnelling, which was calculated again with the walls' scattering added to the modes' widths. Of the heat in those grains, tunnelling aside, half is carried below 46 cm⁻¹ and nine tenths below 93, and the lowest three branches carry 48%. With tunnelling, the conductivity within such a grain is 0.73 W/(m K) along a, 0.73 along b and 0.65 along c. Tunnelling isn't calculated again for the mean values without four-phonon scattering and with one isotope of each element, but is held at 0.29 W/(m K).", "By the fitted force constants, the lowest optical mode at Γ is 29 cm⁻¹, moving the atoms mostly perpendicular to c, with 66% of its kinetic energy on Sn, 17% on Ba and 17% on Te (15% on Te2); and the lowest mode of the waves that double the cell, at A, is 21 cm⁻¹, moving the atoms mostly perpendicular to c, with 87% of its kinetic energy on Sn and 13% on Te. Under 40 cm⁻¹ the fit can be off by tens of cm⁻¹, and can hide a weak instability. A mode can be low because its atoms are heavy, so these shares needn't show which atom is held most loosely.", "At 300 K its phonons are strongly damped. Heat then also shifts their frequencies, which is left out, and can change the value by a third or more.", "A separate calculation of its harmonic spectrum, by frozen waves, found no imaginary mode at its own wavevectors."]}, "run_times": {"this_property": ["Drawing of randomly displaced supercells: 1 s on 4 vCPUs (Intel Xeon).", "r²SCAN+rVV10 single point, 64 runs: from 8 s (30 atoms, 8 k-points) to 17 s (30 atoms, 20 k-points) on 16 vCPUs (AMD EPYC), summing to 12 min.", "r²SCAN+rVV10 single point, 64 runs: from 15 s (18 atoms, 2×2×2 k-mesh) to 29 s (18 atoms, 16 k-points) on 4 vCPUs (AMD EPYC), summing to 27 min.", "r²SCAN DFPT permittivity and Born charges with their ground state (6 atoms, 144 k-points, 576-point k-mesh for the density and further k-points of its own for the field's response): 67 s on 16 vCPUs (AMD EPYC).", "phono3py and FourPhonon, phonon Boltzmann transport with three-phonon scattering and randomly sampled four-phonon processes, after a fit of force constants to given forces (6 atoms, 2,023 three-phonon q-points): 3.0 min on 16 vCPUs (AMD EPYC).", "Together these used 6.0 vCPU-hours."]}}